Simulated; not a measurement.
{"property": "adsorption energy", "adsorbate": "PH3", "adsorbate_name": "phosphine", "adsorbate_formula": "H3P", "surface": "bare C54-TiSi₂(001)", "series": ["Adsorption of the hydrides of Si, P, S and Cl on bare C54-TiSi₂(001), changing the element", "Adsorption of the hydrides of group 15 on bare C54-TiSi₂(001), changing the element", "Adsorption of the compounds MH3 on bare C54-TiSi₂(001), changing the central atom M", "Adsorption of PH3 on bare silicides and aluminides, changing the compound"], "definition": "The energy of the slab with one adsorbate, less those of the relaxed clean slab and the free adsorbate, so that a negative one means binding. It has no zero-point, thermal or spin–orbit term.", "method": "Plane-wave PAW DFT, with a dipole correction and Gaussian smearing of 0.2 eV, extrapolated to none. r²SCAN+rVV10 relaxed the slabs at a cutoff of 570 eV with a shifted 2×2 mesh, and their energies are single points with a Γ-centred 3×3 mesh. rev-vdW-DF2, vdW-DF2, optB88-vdW and RPBE each relaxed the lowest structure and its references again, with no search of its own (so a looser form may be lower in it) and with the slab scaled to its own lattice, at 510 eV (570 for vdW-DF2 and optB88-vdW). The free adsorbate is in a box, at Γ with 0.01 eV of smearing. The DFT code's cutoffs are the middle of a smooth edge, and its single points have its search for lower electronic states. The slab's runs have no spin.", "slab": "The slab was cut from the bulk crystal, with 4 atomic layers. The lowest 2 are held at the bulk's places. Its cell has 32 Ti and 64 Si, and one adsorbate on one side, which is 0.64 per nm².", "search": "The learned potential PET-MAD with D3 and another learned potential proposed poses from 208 starts and 48 further moves. DFT took a few steps in 11 trials, and went on to relax 4. The search was for the whole molecule, and didn't look for its reactions, whose products may lie much lower. Starts were put in contact, so a barrier may lie between the gas and a structure here.", "known_errors": "This sort of face wasn't checked against measurements. On others r²SCAN+rVV10 mostly bound small adsorbates too strongly, with mean errors of 23% for atoms, radicals and CO on bare metals, 31% for other molecules there and 41% on bare conducting compounds. Against the RPA on its own structures, on Cu, Ru, Mo and TiN, r²SCAN+rVV10 bound molecules more strongly by 0.42 eV on average (44%, in 38 cases), and atoms and radicals by 0.45 eV (12%, in 17). rev-vdW-DF2 did so by 21% and 13%. In 70 random cases, two searches that were at least as thorough as this one differed by over 0.05 eV in five (by up to 1.2 eV, or about 50%), and in a sixth only one of them found a minimum with the molecule whole. So a lower structure is missed in a few per cent or more. In 25 cases, 1.3 to 2 times the area moved the energy by 0.02 eV on average (1%), and 0.19 at most. On ten metallic faces two more held layers moved CO's and O's energies by 0.06 eV on average (2%), and by 0.13 at most.", "notes": ["This four-layer slab takes a slight (2×1) distortion, which is calculated and not a measured one.", "The energies here count from a higher, metastable form."], "adsorption_energy_eV": {"r²SCAN+rVV10": -1.13, "rev-vdW-DF2": -1.09, "vdW-DF2": null, "optB88-vdW": -1.12, "RPBE": -0.61}, "why_null": {"vdW-DF2": "The slab doesn't keep its form in that functional, where atoms of the clean one moved by up to 1.1 Å."}, "agreement": "The 4 functionals agree on the sign. They span 0.52 eV, or 46% of r²SCAN+rVV10's value.", "lower_product_from_another_start": {"about": "So in r²SCAN+rVV10 the whole adsorbate is at best metastable. The barrier to this wasn't calculated and may be high, and other products may lie lower.", "binding": "It is split into PH2 (bonded to the surface's Si and Ti) and H (bonded to the surface's Si and Ti). Within the adsorbate 1 P–H bond opened.", "energy_from_the_same_zero_eV": {"r²SCAN+rVV10": -1.46, "rev-vdW-DF2": -1.38, "vdW-DF2": null, "optB88-vdW": -1.37, "RPBE": -0.82}, "why_null": {"vdW-DF2": "The slab doesn't keep its form in that functional, where atoms of the clean one moved by up to 1.1 Å."}}, "log10_of_the_desorption_rate_per_s": {"about": "Only an estimate, which takes the binding energy for the barrier. Its prefactor of 1e15 per second is assumed, and could be off by two or three powers of ten. Each 0.1 eV of error in the energy is about another, and r²SCAN+rVV10 mostly binds too strongly, so the true rate is probably higher, and may lie outside the range. A reaction may come first.", "150 °C": {"r²SCAN+rVV10": 2, "range_over_the_functionals": [2, 8]}, "300 °C": {"r²SCAN+rVV10": 5, "range_over_the_functionals": [5, 10]}}, "in_r²SCAN+rVV10": {"geometry": {"about": "A bond here is a distance within 0.4 Å of the sum of two covalent radii, or 0.3 Å with H.", "binding": "Its P is bonded to 1 Ti of the surface.", "bonds_to_the_surface": {"adsorbate P (which had bonds to 3 H) to surface Ti": {"ang": [2.58], "bond_index_ICOBI": [0.44]}}, "height_of_its_lowest_P_over_the_outermost_Si_and_Ti_ang": 2.59, "its_most_changed_bonds_free_and_adsorbed_ang": {"P–H": [[1.419, 1.413], [1.419, 1.413], [1.419, 1.417]]}, "angles_free_and_adsorbed_deg": {"at its bonded P": [[92.8, 92.8, 92.8], [96.6, 96.8, 97.6]]}, "largest_move_in_the_slab_but_for_H_ang": {"Si": 0.04}, "shortest_distance_to_its_periodic_images_ang": 10.44}, "parts_of_the_energy_eV": {"straining_the_slab": 0.01, "straining_the_adsorbate": 0.03, "joining_the_two_in_those_shapes": -1.17}, "rVV10's_term_within_the_whole_eV": -0.18, "bader_charges_e": {"net_on_the_adsorbate's_atoms": -0.05, "at_its_closest_bonds_before_and_after": {"adsorbate P (which had bonds to 3 H)": [1.52, 1.48], "surface Ti": [1.23, 1.27]}}, "dipole_of_the_free_adsorbate_debye": 0.64, "work_function_clean_and_covered_eV": [3.84, 3.55], "d_band_centre_of_the_clean_site_from_the_fermi_level_eV": {"Ti": 0.96}, "vibrations": {"about": "Harmonic and unscaled. The slab is fixed but for atoms bonded to the adsorbate (unless 6.5 or more times as heavy as their partner), so some modes are partly the slab's. The zero-point change is with all of it fixed. The adsorbed list has only modes with over 12% of their kinetic energy on the adsorbate. Modes against the surface are rough, and those under 100 cm⁻¹ aren't listed.", "free_per_cm": [2404, 2403, 2392, 1132, 1132, 1000], "adsorbed_per_cm": [2417, 2410, 2386, 1107, 1093, 989, 433, 421, 309, 144, 109], "change_of_zero_point_energy_on_adsorption_eV": 0.07}, "other_relaxed_structures": [{"binding": "Its H is near enough to the surface's Ti for a long or partial bond.", "closest_bonds": ["adsorbate H (which had bonds to 1 P) to surface Ti, 2.28 Å"], "energy_from_the_same_zero_eV": -0.48}], "structure": {"about": "In Å, from the slab's nearest atom, with z along the outward normal.", "cell_ang": [[12.547, 0.0, 0.0], [-1.763, 12.492, 0.0], [0.0, 0.0, 23.0]], "adsorbate": ["P -0.01 -0.01 2.58", "H 1.05 0.54 3.33", "H -1.06 0.64 3.26", "H -0.07 -1.25 3.26"], "nearest_atoms_of_the_slab": ["Ti 0.00 0.00 0.00", "Si 0.84 -2.69 0.04", "Si -2.78 0.46 0.01", "Si -0.89 2.45 -0.03", "Si -1.90 -1.93 0.02", "Si 2.68 -0.72 -0.04", "Si 1.64 2.37 -0.05", "Ti -1.08 -4.59 -0.04", "Ti 4.31 1.66 -0.05", "Ti -3.58 3.12 -0.04"]}}, "as_the_other_functionals_relaxed_it": {"rev-vdW-DF2": {"lattice_longer_by_percent": 0.6, "bond_from_its_P_to_Ti_ang": 2.57}, "optB88-vdW": {"lattice_longer_by_percent": 1.0, "bond_from_its_P_to_Ti_ang": 2.58}, "RPBE": {"lattice_longer_by_percent": 1.3, "bond_from_its_P_to_Ti_ang": 2.63}}, "orbital_levels_from_the_vacuum_eV": {"about": "An empty level within 1.2 eV of the vacuum is left out.", "r²SCAN+rVV10": {"free_adsorbate": {"highest_filled": -6.95}}}, "runs_below": "They are those on the slab with its adsorbate, and any that ran out of memory. The references' had like inputs, and are left out with their warnings. The first steps were stopped after six on purpose, which the DFT code can call a failure.", "run_times": ["relaxations with a learned potential, and not DFT (100 atoms): 18 s on one shared H100.", "search for poses with the learned potential PET-MAD-S 1.6.0 and D3 (100 atoms): 716 s on 16 vCPUs (AMD EPYC).", "r²SCAN+rVV10 first steps from several poses in the DFT code, 4 runs (100 atoms): 164 to 644 s each on 8 vCPUs (AMD EPYC).", "r²SCAN+rVV10 relaxation, 3 runs (100 atoms): 54 to 308 s each on 8 vCPUs (AMD EPYC, Intel Xeon).", "r²SCAN+rVV10 forces at displaced structures, for vibrations, in the DFT code (100 atoms): 1,630 s on 8 vCPUs (AMD EPYC).", "run in the DFT code that needed more memory, 2 runs: 373 to 457 s each on 8 vCPUs (AMD EPYC).", "r²SCAN+rVV10 single point (100 atoms): 274 s on 16 vCPUs (AMD EPYC).", "r²SCAN+rVV10 single point, 2 runs (100 atoms): 276 to 556 s each on 8 vCPUs (AMD EPYC, Intel Xeon).", "rev-vdW-DF2 relaxation, 2 runs (100 atoms): 130 to 167 s each on 8 vCPUs (AMD EPYC).", "rev-vdW-DF2 single point, 2 runs (100 atoms): 68 to 80 s each on 8 vCPUs (AMD EPYC).", "vdW-DF2 relaxation, 2 runs (100 atoms): 360 to 466 s each on 8 vCPUs (AMD EPYC).", "vdW-DF2 single point, 2 runs (100 atoms): 99 to 124 s each on 8 vCPUs (AMD EPYC).", "optB88-vdW relaxation, 2 runs (100 atoms): 187 to 228 s each on 8 vCPUs (AMD EPYC).", "optB88-vdW single point, 2 runs (100 atoms): 117 to 216 s each on 8 vCPUs (AMD EPYC, Intel Xeon).", "RPBE relaxation, 2 runs (100 atoms): 100 to 105 s each on 8 vCPUs (AMD EPYC).", "RPBE single point, 2 runs (100 atoms): 84 to 214 s each on 8 vCPUs (AMD EPYC, Intel Xeon)."]}